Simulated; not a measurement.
{"formula": "UCr4C4", "space_group": "I4/m", "property": "relaxed structure and formation energy", "method": {"name": "r²SCAN", "program": "dft", "known_error": "On compounds of Pa to Cm in our tests, with or without rVV10, it missed over 50 measured formation enthalpies by 0.07 to 0.08 eV per atom and 147 volumes by 2.2% on average."}, "notes": ["A learned potential took the relaxation's first steps, and DFT finished it. No distortion of lower symmetry was looked for, except any that an order of spins or orbitals brings, so the crystal may be unstable against one.", "The values with spin–orbit coupling rest on a further run, with no atom moved and the spins started along c. All the others leave it out. With Pa to Cm we haven't tested the coupling's effect on the formation energy, which can differ much between functionals.", "The hull is built from a list of measured and predicted phases of these elements, in the same method. Most of those were relaxed by a learned potential and then loosely by DFT, which in a few left the potential's cell as it was.", "In our tests the cohesive energies of 22 transition metals missed by 0.4 eV per atom on average, and a compound carries its elements' errors in proportion.", "In our tests the cohesive energies of Th to Cm missed by up to 1 eV per atom.", "The states at the Fermi level are averaged over about 0.1 eV.", "Our list of phases has no other structure of this formula, so none was compared.", "r²SCAN puts the magnetic metals Cr, Fe and Co too low in energy beside many of their compounds, so one that has been made can seem unstable, most of all where that element is among its competing phases. In our tests, the formation energies of CoSb, Co₂P, Zr₂Co, HfCo₂, FeGe, FeSi and Cr₃Si lay about 0.1 to 0.2 eV per atom above measured ones, but those of Pt's alloys with Cr or Fe (CrPt₃, FePt, FePt₃ and Fe₃Pt) lay about as far below.", "A partly filled 5f shell has several states in r²SCAN, and a calculation can end in one that is up to 0.1 eV per atom above the lowest, with another gap and another ranking of the magnetic orders. In our tests, r²SCAN's volumes for metals with moments on uranium ran from 4% too small to 7% too large. In our tests against measurement, r²SCAN bound uranium's carbides too weakly, by 0.05 to 0.3 eV per atom, and most where they have least carbon.", "The moments on uranium are the spins alone, without the orbital moment, which opposes the spin and is usually as large or larger. The real moments on uranium, and their order, may be quite different, and in many such metals they vanish.", "Uranium has no stable isotope, so this crystal is radioactive.", "DFT can miss strong correlation in the 5f bands of uranium, so the real states at the Fermi level may be quite different.", "r²SCAN can give a metal moments that are too large, or that the real one lacks, and can choose the wrong order."], "caution": "Some of these results are doubtful; see the notes after them.", "values": {"formation_energy_eV_per_atom": -0.14, "energy_above_hull_meV_per_atom": 0, "cohesive_energy_eV_per_atom": 5.68, "band_gap_eV": 0.0, "states_at_fermi_level_per_eV_per_atom": 0.37, "unenhanced_sommerfeld_coefficient_mJ_per_K2_per_mol_of_atoms": 0.88, "density_g_per_cm3": 8.39, "volume_Å3_per_atom": 10.86, "magnetic_order": "antiferromagnetic", "kind_of_order_is_decided_in_this_method": true, "net_moment_μB_per_formula_unit": 0.0, "formation_energy_with_spin_orbit_eV_per_atom": -0.149, "band_gap_with_spin_orbit_eV": 0.0, "states_at_fermi_level_with_spin_orbit_per_eV_per_atom": 0.48, "dimensions_of_bonding": 3, "is_polar": false, "nearest_neighbours_Å": {"Cr–C": 1.94, "U–C": 2.57}, "neighbours": {"U": "8 C at 2.57 Å, 2 U at 3.13 Å and 12 Cr (8 at 3.18 and 4 at 3.21 Å) [UC₈ cube]", "Cr": "4 C (1 at 1.94, 2 at 1.96 and 1 at 1.97 Å), 8 Cr (2 at 2.68, 4 at 2.93 and 2 at 3.13 Å) and 3 U (2 at 3.18 and 1 at 3.21 Å)", "C": "4 Cr (1 at 1.94, 2 at 1.96 and 1 at 1.97 Å) and 2 U at 2.57 Å"}, "lowest_mixture_of_other_formulas": [{"formula": "Cr3C2", "space_group": "Pnma", "share_of_atoms": 0.556, "formation_energy_eV_per_atom": -0.004, "structure_is_from": "the Materials Project"}, {"formula": "U2Cr2C3", "space_group": "C2/m", "share_of_atoms": 0.389, "formation_energy_eV_per_atom": -0.251, "structure_is_from": "Alexandria"}, {"formula": "C", "share_of_atoms": 0.056}], "energy_above_that_mixture_meV_per_atom": -40}, "structure": {"cell": {"a": 7.907, "c": 3.127}, "sites": [["U", "2a", 0, 0, 0], ["Cr", "8h", 0.1768, 0.3661, 0], ["C", "8h", 0.2607, 0.5973, 0]], "relaxed_in": "r²SCAN", "before_relaxation": {"source": "a calculated one from the Materials Project", "space_group": "I4/m", "cell": {"a": 7.858, "c": 3.125}, "sites": [["U", "2a", 0, 0, 0], ["Cr", "8h", 0.1764, 0.365, 0], ["C", "8h", 0.2622, 0.5971, 0]]}}, "notes_on_the_results": {"notes": ["The formation energy is relative to α-U, antiferromagnetic bcc Cr and graphite.", "The relaxed crystal is itself among the listed phases, one from the Materials Project, and the Materials Project or the COD lists a sample in its space group.", "In its magnetic order, a distortion shifts atoms by up to 0.02 Å, which is averaged out in the structure that is given."]}, "run_times": {"relaxation_and_ground_state": ["r²SCAN single point, 4 runs (9 atoms): from 17 s (96 k-points, spin-polarised) to 47 s (384 k-points, spin-polarised, light settings) on 4 vCPUs (AMD EPYC), summing to 2.0 min.", "r²SCAN single point, 20 runs (spin-polarised): from 17 s (9 atoms, 648 k-points, light settings) to 3.8 min (18 atoms, 324 k-points, light settings) on 16 vCPUs, summing to 22 min.", "r²SCAN relaxation, 4 runs (spin-polarised): from 56 s (9 atoms, 384 k-points, 6 steps) to 13 min (18 atoms, 192 k-points, 12 steps) on 16 vCPUs, summing to 25 min.", "r²SCAN single point with band energies (18 atoms, 648 k-points, bands at 286 k-points, spin-polarised): 2.4 min on 16 vCPUs (AMD EPYC).", "r²SCAN single point with density of states (18 atoms, 108 k-points, 864-point k-mesh for the density of states, spin-polarised): 45 s on 16 vCPUs (AMD EPYC).", "r²SCAN+SOC single point with density of states (18 atoms, 108 k-points, 864-point k-mesh for the density of states): 9.6 min on 16 vCPUs (AMD EPYC).", "Together these used 16 vCPU-hours."]}}